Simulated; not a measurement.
{"formula": "SrClF", "space_group": "P4/nmm", "property": "the elastic constants, and the bulk, shear and Young's moduli", "method": {"name": "small strains, starting from the crystal as relaxed in r²SCAN", "program": "our DFT code", "run_in": "r²SCAN", "as_run": ["Our DFT code strained the relaxed crystal, in r²SCAN."], "in_general": "The cell is strained slightly along each independent direction, its atoms are relaxed, and the elastic constants are read from the stresses, in the ground state's own method and magnetic order. The moduli are Hill's means for a dense polycrystal at 0 K. They say how a perfect crystal gives at first, and nothing of when it yields or breaks. Our DFT code, VASP or ABINIT gives the forces and stresses, and our own scripts fit the constants to them. Outside our DFT code they also relax the atoms, and they correct VASP's stress for its cutoff."}, "notes": ["Our DFT code strained the relaxed crystal, in r²SCAN."], "values": {"bulk_modulus_in_GPa": 54, "shear_modulus_in_GPa": 28, "Young's_modulus_in_GPa": 71}, "structure": {"origin_choice": 2, "cell": {"a": 4.124, "c": 6.98}, "sites": [["Sr", "2c", 0.25, 0.25, 0.2002], ["Cl", "2c", 0.25, 0.25, 0.6453], ["F", "2a", 0.75, 0.25, 0]], "relaxed_in": "r²SCAN", "starting_structure": "a measured one from the Crystallography Open Database"}, "notes_on_the_results": {"notes": ["Elastic constants in GPa (atoms relaxed under strains of about 1%, x along a and y in the plane of a and b): C₁₁ = 94.6, C₁₂ = 28.7, C₁₃ = 41.9, C₃₃ = 75.3, C₄₄ = 29.7, C₆₆ = 31.5.", "A polycrystal, by Hill's mean: bulk modulus 54.3 GPa, shear modulus 27.6 GPa, Young's modulus 70.8 GPa, Poisson's ratio 0.28."]}, "run_times": {"this_calculation": ["Our DFT code, r²SCAN relaxation in a fixed cell for the elastic constants, 4 runs (6 atoms, 150 k-points): from 8 s (3 steps) to 10 s (4 steps) on 4 vCPUs (Intel Xeon), summing to 37 s."]}}